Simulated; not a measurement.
{"step": "SiH3CH3* → CH3* + SiH3*", "covered_by": "Si*, 16 in the cell, or 13.7 a nm²", "face": "CoSi(100)", "about": "Part of a network of reactions for the thermal atomic layer deposition of CoSi on itself. The slab was cut from the crystal at rev-vdW-DF2's lattice (a = 4.419 Å), and is 7.5 Å thick, with its lowest 50% of atoms held and Co and Si outermost. In rev-vdW-DF2 it had the lowest surface energy, by only 1 to 3%, of 29 endings of 6 low-index faces that aren't polar, each in its smallest cell, at chemical potentials midway between those of the film's equilibria with its two neighbouring solids. In rev-vdW-DF2's tests of this slab with Cl, CO and an adatom, a finer k-mesh than the energies' moved an energy of adsorption by up to 0.008 eV (0.5%), a wider cell (where the site was the same) by 0.005 eV (0.3%), and more held layers by 0.01 eV (0.7%), where the percentages are of those energies' mean size. The clean slab has no moment in rev-vdW-DF2, but r²SCAN+rVV10 has a magnetic state that is 20 meV an atom lower, which isn't used.", "method": "Plane-wave PAW DFT in our DFT code. rev-vdW-DF2 made the structures and vibrations, from starts that learned potentials proposed, and r²SCAN+rVV10, optB88-vdW and RPBE are single points on those structures. optB88-vdW is close kin to rev-vdW-DF2, so their agreement shows little. RPBE has no dispersion, so it binds large fragments too weakly, to the slab and to each other. A star marks what is adsorbed. Energies are electronic, with no zero-point energy unless they say so. PET-MAD ran with D3 dispersion. The slab is Co48Si48, with its lowest 48 atoms held, in a cell of 1.17 nm² by 27.5 Å, with a dipole correction. Its k-mesh is 2×2 shifted for structures and 3×3 for energies, which are extrapolated from a Gaussian smearing of 0.2 eV. Each energy had a search for lower electronic states. rev-vdW-DF2's also tested for a magnet, and the other methods have spin only where it found one. In a bond or a structure the slab's atoms are marked (s) and the layer's (l), and z is from the slab's highest atom under the layer alone. Atoms count as bonded within 1.22 times the sum of their covalent radii plus 0.1 Å, and hollows of different stacking aren't told apart. Wavenumbers are with the slab held still, so by the reduced mass the stretch of a bond to one of its atoms is too low, by up to about half where that atom is much the lighter. The layer is held still too, so the stretch of a heavy atom's bond to one of its light atoms can be several times too low. The layer serves as the surface. Its atoms stay near their places in the lowest arrangement found in which all touch the slab, and none of the slab's moves by over about 1.8 Å. Each energy is taken against that layer alone. Whatever the equation names is added to the whole layer. Whether such a layer would form, or last at a process's temperature, isn't tested here. Each reactant and product is at its lowest found, in a cell of its own with the whole layer. But SiH3CH3* was sought by landing the free molecule, so a lower form may lie behind a barrier. A path may pass through such a form, and the values still count from the given one.", "the_layer_alone_in_rev-vdW-DF2": {"copies_by_their_bonds": {"Si to 1 Co and 1 Si": 6, "Si to 2 Co and 1 Si": 3, "Si to 1 Co": 2, "Si to 2 Co and 2 Si": 2, "Si to 1 Si": 2, "Si to 2 Co and 3 Si": 1}, "contacts_of_bonding_length_between_copies": {"Si–Si": 22}}, "search": "The learned potential PET-MAD began 18 scans and 40 guesses with the bonds half made, and refined the lowest. DFT tried 2 of its lowest paths, and a lower one may exist. Moves between sites are taken to be faster than the step.", "known_errors": ["Against 15 barriers of small molecules on Ru, Rh, Ir and NiAl, derived from measurements (three are those of functionals that match molecular beams, one of them RPBE), the mean absolute error was 0.41 eV (46% of the mean size) in rev-vdW-DF2, 0.50 (55%) in r²SCAN+rVV10, 0.35 (39%) in optB88-vdW and 0.16 (18%) in RPBE. On average rev-vdW-DF2 put the 7 from the gas 0.56 eV (77%) too low, the 5 splittings on the surface 0.29 eV (31%) too low and the 3 recombinations 0.28 eV (22%) too high. In rev-vdW-DF2, 29 differences between them of over 0.2 eV (0.87 on average) were 58% off, and 86% had the right sign. So rev-vdW-DF2 missed our pass mark (0.2 eV and 25%, with differences under 50% off and 85% right in sign). RPBE met it. Trends between faces are barely tested. No measured case had a halogen, a precursor or a large ligand, or was on Mo or a silicide.", "That check is of clean faces. Among spectators only two values were checked, water's binding among O on Ru and CO's barrier to burning among O on Rh (with 0.44 of a layer, against the measured 0.5), and the mean absolute error was 0.18 eV (20% of the mean size) in rev-vdW-DF2, 0.33 (37%) in r²SCAN+rVV10, 0.18 (21%) in optB88-vdW and 0.27 (30%) in RPBE. These are too few for a pass.", "A lower arrangement may exist. A fragment that is no step's reactant has seldom had such a start.", "Of 161 random states and tops on covered faces, a search twice as long from another seed found one lower by over 0.1 eV for 29 (18%), by 1.12 eV at most, and only a higher one for 25. It found one for 1 of the 2 that had none.", "In 14 random cases with no spin in the narrower cells, VASP's r²SCAN+rVV10 gave the saddles' heights over their two ends within 0.008 eV of this program's on average (1.0% of their mean size), and 0.04 eV at worst."], "outcome": "The top is a saddle that was converged on DFT's forces, with a negative curvature along its mode. DFT relaxations from its two sides gave the structures before and after it. Those could stop at 0.05 eV/Å, so either may be a shelf and no true minimum.", "top_above_the_reactants_eV": {"covered": {"rev-vdW-DF2": 1.7, "r²SCAN+rVV10": 1.74, "optB88-vdW": 1.86, "RPBE": 2.02, "range": "0.32 eV, 17% of their mean size (0.16 eV without RPBE)"}, "clean": {"rev-vdW-DF2": 0.88, "r²SCAN+rVV10": 1.0, "optB88-vdW": 0.85, "RPBE": 1.07}}, "top_above_the_free_molecule_eV": {"covered": {"rev-vdW-DF2": 1.37, "r²SCAN+rVV10": 1.41, "optB88-vdW": 1.44, "RPBE": 2.2, "range": "0.83 eV, 52% of their mean size (0.07 eV without RPBE)", "signs": "agree"}, "clean": {"rev-vdW-DF2": -0.34, "r²SCAN+rVV10": -0.47, "optB88-vdW": -0.26, "RPBE": 0.55}}, "top_above_the_products_eV": {"covered": {"rev-vdW-DF2": 2.8, "r²SCAN+rVV10": 2.89, "optB88-vdW": 2.97, "RPBE": 3.33, "range": "0.53 eV, 18% of their mean size (0.17 eV without RPBE)"}, "clean": {"rev-vdW-DF2": 0.95, "r²SCAN+rVV10": 1.16, "optB88-vdW": 0.83, "RPBE": 0.94}}, "reaction_energy_eV": {"covered": {"rev-vdW-DF2": -1.1, "r²SCAN+rVV10": -1.15, "optB88-vdW": -1.11, "RPBE": -1.31, "range": "0.21 eV, 18% of their mean size (0.05 eV without RPBE)", "signs": "agree"}, "clean": {"rev-vdW-DF2": -0.07, "r²SCAN+rVV10": -0.16, "optB88-vdW": 0.02, "RPBE": 0.13}}, "rise_of_the_top_from_the_clean_face_eV": {"rev-vdW-DF2": 1.7, "r²SCAN+rVV10": 1.88, "optB88-vdW": 1.7, "RPBE": 1.66, "range": "0.22 eV, 13% of their mean size (0.18 eV without RPBE)", "signs": "agree"}, "rates": {"about": "By transition-state theory, at kT/h over the highest in free energy of the top and the two sides, with no tunnelling, diffusion or count of equivalent paths. Where two fragments meet, a constant is per site, and is to be multiplied by both coverages. The adsorbate's atoms vibrate harmonically on a rigid slab, with imaginary modes and those under 50 cm⁻¹ raised to that, which understates the entropy of what is loosely bound. They leave out the layer's own vibrations and the entropy of its arrangements.", "°C": [200, 300, 400], "forward": {"rev-vdW-DF2_zero_point_change_to_the_top_eV": -0.06, "rev-vdW-DF2_prefactor_over_the_top_at_300_°C_per_s": "1.2e+11", "log10_rate_constant_per_s": {"rev-vdW-DF2": [-6.5, -3.4, -1.2], "r²SCAN+rVV10": [-6.8, -3.7, -1.5], "optB88-vdW": [-8.1, -4.8, -2.4], "RPBE": [-9.8, -6.2, -3.6], "range": [3.3, 2.8, 2.4], "range_without_RPBE": [1.6, 1.4, 1.2]}}, "backward": {"rev-vdW-DF2_zero_point_change_to_the_top_eV": -0.05, "rev-vdW-DF2_prefactor_over_the_top_at_300_°C_per_s": "1.3e+12", "log10_rate_constant_per_s": {"rev-vdW-DF2": [-17.2, -12.1, -8.5], "r²SCAN+rVV10": [-18.2, -12.9, -9.1], "optB88-vdW": [-19.0, -13.6, -9.7], "RPBE": [-22.9, -16.8, -12.5], "range": [5.7, 4.7, 4.0], "range_without_RPBE": [1.8, 1.5, 1.2]}}, "from_the_gas": {"about": "Of an ideal gas that is trapped at every collision, and then either leaves or takes this step, on 15 sites a nm².", "collisions_per_site_and_s_at_10_Pa": [12000.0, 11000.0, 10000.0], "log10_chance_per_collision": {"rev-vdW-DF2": [-18.0, -15.3, -13.4], "r²SCAN+rVV10": [-18.4, -15.7, -13.7], "optB88-vdW": [-18.8, -16.0, -14.0], "RPBE": [-26.9, -22.7, -19.7], "range": [8.9, 7.4, 6.3], "range_without_RPBE": [0.8, 0.7, 0.6]}}}, "in_rev-vdW-DF2": {"apart": {"SiH3CH3*": "no bond to the slab", "CH3*": "C to 1 Si", "SiH3*": "Si to 1 Si"}, "along_the_path": {"before": {"eV_against_the_top_on_the_structures_mesh": -1.68, "parting_C1–Si5_Å": 1.88, "bonded": "no bond to the slab"}, "top": {"eV_against_the_top_on_the_structures_mesh": 0.0, "parting_C1–Si5_Å": 2.28, "bonded": "Si to 1 Si"}, "after": {"eV_against_the_top_on_the_structures_mesh": -2.12, "parting_C1–Si5_Å": 4.78, "bonded": "C to 1 Si; Si to 1 Si"}}, "at_the_top": {"bonds_to_the_slab_Å": {"Si5–Si(l)": [2.53]}, "own_bonds_Å": {"C1–H2": 1.09, "C1–H3": 1.09, "C1–H4": 1.09, "C1–Si5": 2.28, "Si5–H6": 1.53, "Si5–H7": 1.5, "Si5–H8": 1.5}, "bader_charge_e": -0.14, "bader_charges_e": {"C1": -0.44, "H2": 0.05, "H3": 0.04, "H4": 0.03, "Si5": 2.08, "H6": -0.62, "H7": -0.64, "H8": -0.65}, "work_function_eV": {"the_layer_alone": 4.54, "with_it": 4.62}, "wavenumbers_cm-1": "457i 69 93 177 188 199 209 244 501 554 743 764 816 903 918 985 1305 1334 1917 2071 2099 2904 3079 3119", "structure_Å": "C1 0.00 0.00 2.96; H2 0.67 0.72 3.44; H3 0.11 -1.05 3.25; H4 -0.38 0.25 1.97; Si5 -1.93 0.43 4.10; H6 -3.41 0.50 4.50; H7 -1.47 -0.58 5.11; H8 -1.49 1.82 4.43; Si(l) -2.93 -0.08 1.83"}}, "notes": ["SiH3CH3* is bound differently on the clean face (Si to 1 Co and 1 Si; H to 1 Si; H to 1 Co), so the two faces' values are of unlike states.", "SiH3CH3* is taken as it lands from the gas, with no full bond from its Si to the slab. A form with one may be much lower, and may be the one in which it lands on another face.", "On the clean face, the C–Si distance is already 2.66 Å in the minimum before the saddle, which is past what counts as a bond.", "In RPBE the reactant lies above the free molecule at this structure, so barriers and rates from that state mean little there."], "doubts": ["Some of these results are doubtful; see the notes after them."], "notes_on_the_results": {"doubts": ["On PET-MAD 10 of 40 starts of SiH3CH3* on the clean face broke up, so it may split as it lands. Its state is only the lowest that stayed whole."]}, "run_times": ["a search for a fragment's layers with the learned potential PET-MAD (120 atoms): 4,148 s on 16 vCPUs (AMD EPYC).", "anneals by molecular dynamics, and relaxations with a learned potential, and not DFT (112 atoms): 157 s on one shared H100.", "relaxations with a learned potential, and not DFT (112 atoms): 2 s on one shared H100.", "rev-vdW-DF2 relaxation of a slab in our DFT code, 5 runs (112 atoms): 84 to 249 s each on 16 vCPUs (AMD EPYC, Intel Xeon).", "rev-vdW-DF2 single point on a slab in our DFT code, with a search for lower electronic states, 4 runs (112 to 120 atoms): 28 to 1,450 s each on 16 vCPUs (AMD EPYC, Intel Xeon).", "a search for a fragment's poses with the learned potential PET-MAD (120 atoms): 363 s on 16 vCPUs (Intel Xeon).", "a search for a step's saddles with the learned potential PET-MAD (120 atoms): 2,111 s on 16 vCPUs (Intel Xeon).", "rev-vdW-DF2 search for a saddle and its ends in our DFT code, with the learned potential PET-MAD choosing the steps (120 atoms): 901 s on 16 vCPUs (AMD EPYC).", "r²SCAN+rVV10 single point on a slab in our DFT code, with a search for lower electronic states, 2 runs (112 to 120 atoms): 271 to 430 s each on 16 vCPUs (Intel Xeon).", "optB88-vdW single point on a slab in our DFT code, with a search for lower electronic states, 2 runs (112 to 120 atoms): 52 to 64 s each on 16 vCPUs (AMD EPYC).", "RPBE single point on a slab in our DFT code, with a search for lower electronic states, 2 runs (112 to 120 atoms): 97 to 108 s each on 16 vCPUs (AMD EPYC, Intel Xeon).", "rev-vdW-DF2 force constants of an adsorbate by finite differences in our DFT code, 2 runs (120 atoms): 479 to 837 s each on 16 vCPUs (Intel Xeon)."]}